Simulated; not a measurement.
{"material": "amorphous Ge₂₈Sb₁₇Se₅₅", "nominal_atomic_percent": {"Ge": 28.0, "Sb": 17.0, "Se": 55.0}, "how_its_cells_were_made": "A learned potential (a NEP) cooled 6 melts of about 100 atoms (starting temperature 1200 K) at 0.7 K/ps, under 0.3 GPa, and another, PET-MAD, annealed them. VASP, in r²SCAN+rVV10 without spin, then relaxed each glass's atoms and volume at 0 K. The melts were cooled under a load, which was chosen to bring six trial glasses near their measured densities. So fast a quench leaves more disorder than a real glass has, and the composition may really crystallise or unmix.", "cells": 6, "density": {"method": "The volume that VASP's r²SCAN+rVV10 gave after the learned potential's quench.", "known_error": "It was about 4% under the measured density in 32 chalcogenide glasses and films.", "g_per_cm3": 4.88}, "thermal_conductivity": {"method": "Calculated by the harmonic theory of Allen and Feldman, in r²SCAN+rVV10 without spin, by our plane-wave PAW DFT code. That relaxed each cell's atoms again at its volume, to 0.003 eV/Å, and found its force constants by perturbation theory, at 300 eV and Γ. They were interpolated to 4×4×4 wavevectors, with the long-ranged forces of the Born charges. A mode's diffusivity sums its couplings to the others by the heat flux, and we gave that sum's delta function a Gaussian's standard deviation of 0.35 to 0.39 meV, which is four spacings of the lower half of the modes. The modes have Bose–Einstein statistics, and the structure is frozen at every temperature. Anharmonicity, the long free paths of sound waves, any electrons' heat and a film's interfaces are left out.", "known_error": "It usually reads low, and it failed its check on changes. For about 35 chalcogenide glasses and films at room temperature, it gave a median of about 0.75 of the measured value, and 0.6 to 1.15 for eight in ten. Most bulk selenides read about 0.7, as did Ge₂Sb₂Te₅, the best-measured film, while one laboratory's films and two Te-rich glasses mostly read high. It followed the changes among bulk Ge–Ga–Se glasses, but among like tellurides it did worse than assuming none. Other temperatures are unchecked, and many such glasses soften or crystallise below 600 K.", "numerical_tests": "In tests on about ten chalcogenide cells, another k-point moved the value at 300 K by up to 4%, and the recommended 500 eV by about 1% at most. Leaving out the Born charges' forces lowered it by 2 to 6%. VASP's force constants, with our own sum, gave 7% more in one cell. Twice the atoms moved GeSe₂'s by −1 ± 3%.", "at_300_k_w_per_m_k": 0.168, "its_standard_error_over_the_cells": 0.005, "by_cell_at_300_k_w_per_m_k": {"1": 0.186, "2": 0.159, "3": 0.162, "4": 0.151, "5": 0.173, "6": 0.174}, "thermal_diffusivity_at_300_k_mm2_per_s": 0.122, "by_temperature_w_per_m_k": {"100 K": 0.151, "150 K": 0.16, "200 K": 0.165, "250 K": 0.167, "300 K": 0.168, "400 K": 0.169, "500 K": 0.169, "600 K": 0.17}}, "minimum_thermal_conductivity": {"method": "Cahill and Pohl's formula, for comparison, with the speeds of sound from Voigt's averages of VASP's r²SCAN+rVV10 elastic constants. For those a learned potential proposed how the ions follow a strain.", "known_error": "It reads high. For about 35 chalcogenides, the value at 300 K was a median 1.3 times the measured one, and 1.1 to 2.1 for eight in ten. Such cells' Young's moduli average about 14% under the measured ones, so the speeds are probably a little low.", "longitudinal_and_transverse_speeds_km_per_s": [2.48, 1.35], "at_300_k_w_per_m_k": 0.3, "at_high_temperature_w_per_m_k": 0.31}, "thermodynamics": {"method": "Our harmonic sums over the same r²SCAN+rVV10 modes of our DFT code, at constant volume.", "known_error": "They weren't checked against measurements. They leave out anharmonicity, expansion, the glass transition and the configurational entropy.", "heat_capacity_j_per_g_k": {"100 K": 0.214, "150 K": 0.251, "200 K": 0.268, "250 K": 0.277, "300 K": 0.282, "400 K": 0.288, "500 K": 0.291, "600 K": 0.292}, "vibrational_entropy_at_300_k_j_per_k_and_mole_of_atoms": 42.1, "zero_point_energy_mev_per_atom": 24.8}, "vibrations": {"method": "Our sums over the same harmonic r²SCAN+rVV10 modes and Allen–Feldman diffusivities of our DFT code, with the cells pooled. A participation ratio is 1 where all atoms share a mode's energy equally.", "known_error": "They weren't checked against measurements. In four cells of various glasses, VASP's wavenumbers agreed within about 5 cm⁻¹ (root mean square). So small a cell describes the lowest band poorly, and overstates a localised mode's participation ratio.", "columns": ["per cent of the modes", "their mean diffusivity in mm²/s", "per cent of the conductivity at 300 K", "their mean participation ratio at Γ", "per cent of the infrared intensity at Γ, by the Born charges of every cell"], "by_wavenumber_per_cm": {"0 to 20": [2.1, 0.509, 9.3, 0.38, 0.3], "20 to 40": [7.9, 0.313, 21.2, 0.46, 1.6], "40 to 60": [11.0, 0.225, 21.2, 0.46, 2.8], "60 to 80": [11.9, 0.164, 16.7, 0.46, 4.3], "80 to 100": [11.1, 0.124, 11.7, 0.43, 6.6], "100 to 120": [8.0, 0.084, 5.7, 0.35, 5.8], "120 to 140": [4.9, 0.047, 1.9, 0.21, 5.7], "140 to 160": [4.9, 0.043, 1.7, 0.15, 9.9], "160 to 180": [5.5, 0.043, 1.9, 0.16, 12.6], "180 to 200": [9.1, 0.054, 3.9, 0.24, 15.1], "200 to 220": [7.4, 0.041, 2.4, 0.19, 9.8], "220 to 240": [4.8, 0.026, 1.0, 0.11, 7.5], "240 to 260": [3.7, 0.016, 0.5, 0.08, 6.0], "260 to 280": [3.4, 0.019, 0.5, 0.08, 5.4], "280 to 300": [3.3, 0.013, 0.3, 0.06, 4.5], "300 to 320": [1.1, 0.006, 0.0, 0.04, 1.9]}}, "dielectric_response": {"method": "Perturbation theory in r²SCAN+rVV10 by our DFT code, on one shifted k-point, with the ions' part from the harmonic modes at Γ. One soft mode can dominate that part in a cell, so these are medians over every cell.", "known_error": "These weren't checked against measurements, and defect levels in a quenched cell's gap can inflate them. In 99 chalcogenide cells the electronic constant was a median 6% above that of a method in VASP, and the static one 9%. In every cell, the program warned that the k-points may be too few for this response.", "electronic_dielectric_constant": 10.5, "static_dielectric_constant": 22.5, "mean_born_charges_e": {"Ge": 2.19, "Sb": 2.45, "Se": -1.88}}, "run_times": ["r²SCAN+rVV10 relaxation, perturbation theory with a field and Allen–Feldman sums in our DFT code, 6 runs (96 to 104 atoms): 880 to 1,417 s each on 16 vCPUs (AMD EPYC)."]}